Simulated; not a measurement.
{"formula": "AgV3O8", "space_group": "P2_1/m", "property": "infrared spectrum", "method": {"name": "r²SCAN, from the harmonic vibrations at Γ and the Born charges", "program": "dft", "known_error": "In our tests of r²SCAN on 200 measured infrared and Raman lines of 41 crystals, half of the frequencies were within 1.6% and nine in ten within 7%, soft ones worst, but no intensity was compared with a measurement."}, "notes": ["By symmetry, the optical modes are 24Ag + 12Bg, seen in Raman spectra alone; and 11Au + 22Bu, seen in infrared spectra alone.", "Only a few kinds of bond are examined in naming a mode's motion, so it may also stretch others.", "The lines are at their harmonic, transverse frequencies, and a negative one is imaginary. Stability away from Γ wasn't calculated. Intensities are areas, averaged over directions and for a mole of the formula as it's written. A relative one has the largest as 100, and is null where symmetry forbids the line. Brackets give the direction of the field that is absorbed. Only the main shares of the kinetic energy are given.", "The remaining notes are on the crystal's structure and ground state.", "r²SCAN puts Cu's and Ag's filled d levels too high, so such a compound's gap is typically 0.8 to 1.5 eV too narrow, and can close."], "caution": "Some of these results are doubtful; see the notes after them.", "structure": {"cell": {"a": 7.245, "b": 3.559, "c": 12.131, "beta": 107.24}, "sites": [["Ag", "2e", 0.1879, 0.25, 0.184], ["V", "2e", 0.6839, 0.25, 0.042], ["V", "2e", 0.7395, 0.25, 0.3078], ["V", "2e", 0.8819, 0.25, 0.5766], ["O", "2e", 0.0456, 0.25, 0.4293], ["O", "2e", 0.1772, 0.25, 0.6742], ["O", "2e", 0.3983, 0.25, 0.9592], ["O", "2e", 0.524, 0.25, 0.2218], ["O", "2e", 0.6914, 0.25, 0.4484], ["O", "2e", 0.7823, 0.25, 0.6794], ["O", "2e", 0.8024, 0.25, 0.9473], ["O", "2e", 0.855, 0.25, 0.1752]], "relaxed_in": "r²SCAN", "starting_structure": "a calculated one from the Materials Project"}, "values": {"infrared_active_lines": 33, "strongest_line_cm-1": null, "as_calculated_for_the_unstable_structure": {"strongest_line_cm-1": 457, "its_intensity_km_per_mol": 3285, "total_intensity_km_per_mol": 17224, "highest_polar_longitudinal_frequency_cm-1": 1018, "lines": [{"frequency_cm-1": -24, "symmetry": "Bg", "relative_intensity": null, "raman_active": true, "kinetic_energy": "V 76%, O 22%"}, {"frequency_cm-1": 30, "symmetry": "Au (∥ b)", "relative_intensity": 19, "raman_active": false, "kinetic_energy": "V 70%, O 23%"}, {"frequency_cm-1": 43, "symmetry": "Ag", "relative_intensity": null, "raman_active": true, "kinetic_energy": "Ag 53%, O 26%, V 22%"}, {"frequency_cm-1": 63, "symmetry": "Bg", "relative_intensity": null, "raman_active": true, "kinetic_energy": "Ag 93%"}, {"frequency_cm-1": 71, "symmetry": "Bu (⊥ b)", "relative_intensity": 0, "raman_active": false, "kinetic_energy": "O 48%, V 46%"}, {"frequency_cm-1": 76, "symmetry": "Ag", "relative_intensity": null, "raman_active": true, "kinetic_energy": "Ag 72%, V 17%"}, {"frequency_cm-1": 83, "symmetry": "Au (∥ b)", "relative_intensity": 6, "raman_active": false, "kinetic_energy": "Ag 62%, O 20%, V 18%"}, {"frequency_cm-1": 86, "symmetry": "Bu (⊥ b)", "relative_intensity": 2, "raman_active": false, "kinetic_energy": "Ag 59%, O 24%, V 17%"}, {"frequency_cm-1": 98, "symmetry": "Au (∥ b)", "relative_intensity": 1, "raman_active": false, "kinetic_energy": "V 63%, O 37%"}, {"frequency_cm-1": 111, "symmetry": "Ag", "relative_intensity": null, "raman_active": true, "kinetic_energy": "Ag 43%, O 35%, V 22%"}, {"frequency_cm-1": 115, "symmetry": "Bu (⊥ b)", "relative_intensity": 0, "raman_active": false, "kinetic_energy": "Ag 60%, O 22%, V 17%"}, {"frequency_cm-1": 135, "symmetry": "Ag", "relative_intensity": null, "raman_active": true, "kinetic_energy": "V 50%, O 37%"}, {"frequency_cm-1": 151, "symmetry": "Bu (⊥ b)", "relative_intensity": 0, "raman_active": false, "kinetic_energy": "O 45%, V 44%"}, {"frequency_cm-1": 154, "symmetry": "Bg", "relative_intensity": null, "raman_active": true, "kinetic_energy": "V 74%, O 24%"}, {"frequency_cm-1": 157, "symmetry": "Ag", "relative_intensity": null, "raman_active": true, "kinetic_energy": "O 48%, V 41%"}, {"frequency_cm-1": 184, "symmetry": "Bu (⊥ b)", "relative_intensity": 14, "raman_active": false, "kinetic_energy": "O 50%, V 49%"}, {"frequency_cm-1": 186, "symmetry": "Bg", "relative_intensity": null, "raman_active": true, "kinetic_energy": "V 72%, O 26%"}, {"frequency_cm-1": 201, "symmetry": "Ag", "relative_intensity": null, "raman_active": true, "kinetic_energy": "O 69%, V 31%"}, {"frequency_cm-1": 212, "symmetry": "Au (∥ b)", "relative_intensity": 28, "raman_active": false, "kinetic_energy": "O 68%, V 32%"}, {"frequency_cm-1": 216, "symmetry": "Bu (⊥ b)", "relative_intensity": 14, "raman_active": false, "kinetic_energy": "O 75%, V 21%"}, {"frequency_cm-1": 222, "symmetry": "Ag", "relative_intensity": null, "raman_active": true, "kinetic_energy": "V 49%, O 49%"}, {"frequency_cm-1": 226, "symmetry": "Ag", "relative_intensity": null, "raman_active": true, "kinetic_energy": "O 59%, V 38%"}, {"frequency_cm-1": 228, "symmetry": "Bg", "relative_intensity": null, "raman_active": true, "kinetic_energy": "O 85%, V 15%"}, {"frequency_cm-1": 239, "symmetry": "Bg", "relative_intensity": null, "raman_active": true, "kinetic_energy": "O 92%"}, {"frequency_cm-1": 241, "symmetry": "Au (∥ b)", "relative_intensity": 43, "raman_active": false, "kinetic_energy": "O 77%, V 23%"}, {"frequency_cm-1": 248, "symmetry": "Bu (⊥ b)", "relative_intensity": 0, "raman_active": false, "kinetic_energy": "O 67%, V 32%"}, {"frequency_cm-1": 254, "symmetry": "Bu (⊥ b)", "relative_intensity": 2, "raman_active": false, "kinetic_energy": "O 78%, V 21%"}, {"frequency_cm-1": 256, "symmetry": "Ag", "relative_intensity": null, "raman_active": true, "kinetic_energy": "O 85%"}, {"frequency_cm-1": 270, "symmetry": "Au (∥ b)", "relative_intensity": 1, "raman_active": false, "kinetic_energy": "O 88%"}, {"frequency_cm-1": 270, "symmetry": "Ag", "relative_intensity": null, "raman_active": true, "kinetic_energy": "O 58%, V 42%"}, {"frequency_cm-1": 277, "symmetry": "Bg", "relative_intensity": null, "raman_active": true, "kinetic_energy": "O 77%, V 23%"}, {"frequency_cm-1": 278, "symmetry": "Bu (⊥ b)", "relative_intensity": 14, "raman_active": false, "kinetic_energy": "O 65%, V 34%"}, {"frequency_cm-1": 296, "symmetry": "Bg", "relative_intensity": null, "raman_active": true, "kinetic_energy": "O 94%"}, {"frequency_cm-1": 301, "symmetry": "Au (∥ b)", "relative_intensity": 6, "raman_active": false, "kinetic_energy": "O 91%"}, {"frequency_cm-1": 303, "symmetry": "Ag", "relative_intensity": null, "raman_active": true, "kinetic_energy": "O 74%, V 26%"}, {"frequency_cm-1": 306, "symmetry": "Au (∥ b)", "relative_intensity": 6, "raman_active": false, "kinetic_energy": "O 87%"}, {"frequency_cm-1": 309, "symmetry": "Bu (⊥ b)", "relative_intensity": 1, "raman_active": false, "kinetic_energy": "O 90%"}, {"frequency_cm-1": 310, "symmetry": "Bg", "relative_intensity": null, "raman_active": true, "kinetic_energy": "O 84%"}, {"frequency_cm-1": 313, "symmetry": "Ag", "relative_intensity": null, "raman_active": true, "kinetic_energy": "O 86%"}, {"frequency_cm-1": 315, "symmetry": "Bu (⊥ b)", "relative_intensity": 31, "raman_active": false, "kinetic_energy": "O 83%, V 17%"}, {"frequency_cm-1": 342, "symmetry": "Ag", "relative_intensity": null, "raman_active": true, "kinetic_energy": "O 70%, V 30%"}, {"frequency_cm-1": 374, "symmetry": "Ag", "relative_intensity": null, "raman_active": true, "kinetic_energy": "O 80%, V 20%"}, {"frequency_cm-1": 385, "symmetry": "Bu (⊥ b)", "relative_intensity": 1, "raman_active": false, "kinetic_energy": "O 86%"}, {"frequency_cm-1": 436, "symmetry": "Ag", "relative_intensity": null, "raman_active": true, "kinetic_energy": "O 87%"}, {"frequency_cm-1": 447, "symmetry": "Bu (⊥ b)", "relative_intensity": 3, "raman_active": false, "kinetic_energy": "O 96%"}, {"frequency_cm-1": 457, "symmetry": "Au (∥ b)", "relative_intensity": 100, "raman_active": false, "kinetic_energy": "O 94%", "motion": "stretches V–O"}, {"frequency_cm-1": 474, "symmetry": "Ag", "relative_intensity": null, "raman_active": true, "kinetic_energy": "O 88%"}, {"frequency_cm-1": 485, "symmetry": "Bu (⊥ b)", "relative_intensity": 3, "raman_active": false, "kinetic_energy": "O 89%"}, {"frequency_cm-1": 490, "symmetry": "Bg", "relative_intensity": null, "raman_active": true, "kinetic_energy": "O 96%", "motion": "stretches V–O"}, {"frequency_cm-1": 498, "symmetry": "Ag", "relative_intensity": null, "raman_active": true, "kinetic_energy": "O 88%"}, {"frequency_cm-1": 516, "symmetry": "Bu (⊥ b)", "relative_intensity": 4, "raman_active": false, "kinetic_energy": "O 85%"}, {"frequency_cm-1": 520, "symmetry": "Au (∥ b)", "relative_intensity": 61, "raman_active": false, "kinetic_energy": "O 84%, V 16%", "motion": "stretches V–O"}, {"frequency_cm-1": 536, "symmetry": "Ag", "relative_intensity": null, "raman_active": true, "kinetic_energy": "O 100%"}, {"frequency_cm-1": 562, "symmetry": "Bu (⊥ b)", "relative_intensity": 11, "raman_active": false, "kinetic_energy": "O 76%, V 24%"}, {"frequency_cm-1": 588, "symmetry": "Bu (⊥ b)", "relative_intensity": 22, "raman_active": false, "kinetic_energy": "O 71%, V 29%"}, {"frequency_cm-1": 614, "symmetry": "Ag", "relative_intensity": null, "raman_active": true, "kinetic_energy": "O 71%, V 29%", "motion": "stretches V–O"}, {"frequency_cm-1": 620, "symmetry": "Au (∥ b)", "relative_intensity": 0, "raman_active": false, "kinetic_energy": "O 98%", "motion": "stretches V–O"}, {"frequency_cm-1": 656, "symmetry": "Bg", "relative_intensity": null, "raman_active": true, "kinetic_energy": "O 99%", "motion": "stretches V–O"}, {"frequency_cm-1": 720, "symmetry": "Bu (⊥ b)", "relative_intensity": 81, "raman_active": false, "kinetic_energy": "O 78%, V 22%", "motion": "stretches V–O"}, {"frequency_cm-1": 721, "symmetry": "Ag", "relative_intensity": null, "raman_active": true, "kinetic_energy": "O 84%, V 16%", "motion": "stretches V–O"}, {"frequency_cm-1": 740, "symmetry": "Bg", "relative_intensity": null, "raman_active": true, "kinetic_energy": "O 97%", "motion": "stretches V–O"}, {"frequency_cm-1": 791, "symmetry": "Ag", "relative_intensity": null, "raman_active": true, "kinetic_energy": "O 74%, V 26%", "motion": "stretches V–O"}, {"frequency_cm-1": 827, "symmetry": "Bu (⊥ b)", "relative_intensity": 4, "raman_active": false, "kinetic_energy": "O 83%, V 17%", "motion": "stretches V–O"}, {"frequency_cm-1": 925, "symmetry": "Bu (⊥ b)", "relative_intensity": 29, "raman_active": false, "kinetic_energy": "O 76%, V 24%", "motion": "stretches V–O"}, {"frequency_cm-1": 945, "symmetry": "Ag", "relative_intensity": null, "raman_active": true, "kinetic_energy": "O 75%, V 25%", "motion": "stretches V–O"}, {"frequency_cm-1": 948, "symmetry": "Ag", "relative_intensity": null, "raman_active": true, "kinetic_energy": "O 75%, V 25%", "motion": "stretches V–O"}, {"frequency_cm-1": 953, "symmetry": "Bu (⊥ b)", "relative_intensity": 4, "raman_active": false, "kinetic_energy": "O 73%, V 27%", "motion": "stretches V–O"}, {"frequency_cm-1": 1001, "symmetry": "Bu (⊥ b)", "relative_intensity": 11, "raman_active": false, "kinetic_energy": "O 74%, V 26%", "motion": "stretches V–O"}, {"frequency_cm-1": 1012, "symmetry": "Ag", "relative_intensity": null, "raman_active": true, "kinetic_energy": "O 74%, V 26%", "motion": "stretches V–O"}]}}, "ground_state": {"method": "r²SCAN", "program": "dft", "energy_above_hull_meV_per_atom": 0, "magnetic_order": "none"}, "notes_on_the_results": {"notes": ["The second strongest line, at 720 cm⁻¹, is 81% as strong as the strongest, so a small error could make them change places. No line or strength counts as a value, since the structure is unstable.", "The Born charges, as means over directions and each element's atoms, are 1.22 for Ag, 5.34 for V and −2.15 for O. A line's dipole needn't follow from the mean Born charges, since their principal values run from 2.78 to 7.75 for V and from −6.15 to −0.52 for O.", "An imaginary frequency means that in r²SCAN the crystal would distort along that vibration. Moving the atoms along the vibration at 24i cm⁻¹ would lower the space group to P-1.", "The polar mode at 30 cm⁻¹ is so soft that a small error in the forces would move it far."]}, "run_times": {"this_property": ["r²SCAN DFPT Γ-point phonons, permittivity and Born charges with their ground state (24 atoms, 72 k-points, further k-points of its own for the field's response): 8 s on one H100 GPU.", "r²SCAN DFPT Γ-point phonons with their ground state (24 atoms, 336 k-points): 11 s on one H100 GPU.", "Together these used 19 s of an H100."]}}